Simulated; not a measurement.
{"material": "rutile TiO₂ with 1 Sc for Ti and 1 F for O in 16 formula units, in the lowest arrangement found, stress-free", "wanted": "its permittivity, soft modes and gap, as a capacitor's dielectric", "series": ["rutile TiO₂ with 1 M for Ti and 1 F for O in 16 formula units, in the lowest arrangement found, stress-free: M changes", "rutile TiO₂ with 1 Sc for Ti in 16 formula units, made neutral, in the lowest arrangement found, stress-free: what makes it neutral changes", "rutile TiO₂ with n times 1 Sc for Ti and 1 F for O, in the lowest arrangement found, stress-free: the share changes"], "method": "Plane-wave PAW DFT in VASP 6.6.1 (a patched build, r10), at 0 K and without spin, in a neutral periodic cell, Ti₁₅ScO₃₁F. It has a cutoff of 600 eV, mostly the GW potentials, a correction for Pulay stress, and 8 k-points, moved a quarter of a step off Γ. The learned potential PET-MAD relaxed all 8 distinct arrangements of the added and missing atoms. It then searched for distortions from 178 shaken starts, and PBEsol relaxed its lowest 6 minima and went on from the lowest. The arrangements had two searches, of which the second and longer favoured symmetric ones, and replaced the first only if PBEsol put it 3 meV per formula unit lower. Each functional relaxed the atoms and the lattice itself, and went on downhill wherever a vibration at Γ was unstable, alone or with a strain, whose stiffness was taken from the learned potential. So only distortions with this cell's period were tried. Force constants are by central differences: along all 141 directions in PBEsol, and along the soft and polar ones (24 in r²SCAN+rVV10 and 23 in the LDA) in the others, with PBEsol's between the rest. Optical permittivities and Born charges are by perturbation theory, which VASP doesn't have for meta-GGAs. So each permittivity that is labelled r²SCAN+rVV10 has that functional's structure and forces, but PBEsol's optical part and Born charges on that structure. For fields of 1 MV/cm, the atoms are relaxed at fixed strain under the field's forces on their zero-field Born charges, with the symmetry that the field leaves. Gaps are on a finer mesh through Γ. A hybrid's is for the r²SCAN+rVV10 structure, as PBEsol's gap there plus the hybrid's change from it on a coarse mesh. The dielectric-dependent hybrid is PBE0 with its share of exact exchange set to 1 over PBEsol's mean optical permittivity there.", "definitions": "Permittivities are relative and at fixed strain, for one domain with classical ions at 0 K, and have no part from moving walls, hopping defects or carriers. a, b and c are the conventional axes of the ideal rutile structure, as this cell deforms them. Where it shears them, values along a, b and c are along the three perpendicular directions that lie nearest to them. A mean is a third of the trace. A numerical range is for every force constant being 0.1 eV/Å² stiffer or softer, and a permittivity is given as over a value where a direction that carries a dipole is too flat to resolve. The permittivity between two fields is the change in electric displacement over the change in field, each applied to the relaxed cell. An axis's soft mode is the lowest transverse vibration that gives at least a tenth of the ions' permittivity along it, or else the one that gives most. Where several give about a tenth, a slight change in the forces can change which that is. A negative frequency is an imaginary one. A polar distortion is one that allows a polarisation which the ions on their ideal sites wouldn't, and may be only a dopant's off-centring. Shifts are from the nearest ideal sites, less the anions' mean shift. Their polarisation has no part from the electrons, and includes that of the atoms that move around a dopant or vacancy, which isn't ferroelectricity. Space groups hold within 0.012 Å, and coordinations are Hoppe's effective ones. A cell's framework is the bonds of the cations on Ti's sites, up to 1.3 times each one's mean length. The cell counts as its phase while it keeps most of the ideal framework's bonds, gains few others, and keeps roughly its shape, so it may be tilted, distorted, or rebuilt around a dopant.", "known_errors": ["Against measurements, where the first method is judged by marks that were set beforehand. In these checks alone, a cell with any polar distortion counts as having a 1/ε of 0, since none of the measured crystals is ferroelectric.", "1/ε of rutile, anatase, SnO₂ and GeO₂ at room temperature, in r²SCAN+rVV10, PBEsol and the LDA: 7 values are off by a mean 27%, 31% and 21%, or with signs −23%, −31% and −19% (mark 20%). That misses.", "1/ε of rutile, titanates and BaZrO₃ under 50 K, in r²SCAN+rVV10, PBEsol and the LDA: 6 values are off by a mean 32%, 49% and 31%, or with signs −27%, −49% and −2.7% (mark 20%). That misses.", "1/ε between undoped oxides or their axes, in r²SCAN+rVV10, PBEsol and the LDA: 20 changes are off by 23%, 24% and 26% of their mean size (mark 50%); the sign is right in 20, 20 and 20 of 20 (mark 80%). That passes. Scored again afterwards, with each polar cell's own permittivity: 20 changes are off by 24%, 26% and 26% of their mean size; the sign is right in 20, 19 and 20 of 20.", "1/ε with doping or alloying, in rutile, perovskites and MgO, where Al in rutile has only a sign, in r²SCAN+rVV10, PBEsol and the LDA: 7 changes are off by 132%, 122% and 136% of their mean size (mark 50%); the sign is right in 8, 5 and 7 of 10 (mark 80%). That misses. Scored again afterwards, with each polar cell's own permittivity: 7 changes are off by 62%, 72% and 63% of their mean size; the sign is right in 8, 6 and 7 of 10.", "SrTiO₃'s permittivity between ±1 MV/cm at room temperature, from a fit that is probably extrapolated, and which of two directions in rutile a field lowers more, in r²SCAN+rVV10, PBEsol and the LDA: 1 value is off by 39%, 54% and 17%, or with signs 39%, 54% and 17% (mark 30%); the sign is right in 1, 1 and 1 of 1 (mark 100%). That misses.", "Undoped oxides' soft modes at room temperature, in r²SCAN+rVV10, PBEsol and the LDA: 11 values are off by a mean 17%, 27% and 15%, or with signs −14%, −27% and −9% (mark 15%). That misses.", "Undoped oxides' lattice constants at room temperature, in r²SCAN+rVV10, PBEsol and the LDA: 12 values are off by a mean 0.2%, 0.3% and 1.2%, or with signs −0.2%, −0.3% and −1.2% (mark 0.5%). That passes.", "Undoped oxides' optical permittivity, which for the first method is PBEsol's on its structure, in r²SCAN+rVV10, PBEsol and the LDA: 7 values are off by a mean 15%, 16% and 15%, or with signs 15%, 16% and 15% (mark 10%). That misses.", "Undoped oxides' gaps, mostly optical ones, in HSE06, the dielectric-dependent hybrid, r²SCAN+rVV10, PBEsol and the LDA: 18 values are off by a mean 8%, 6%, 29%, 42% and 40%, or with signs −2.6%, 3.0%, −29%, −42% and −40% (mark 10%); 11 changes are off by 38%, 20%, 38%, 48% and 43% of their mean size (mark 50%); the sign is right in 10, 11, 10, 9 and 10 of 11 (mark 80%). That passes.", "Undoped rutile TiO₂ is much too soft here. Its permittivity in r²SCAN+rVV10 is about 270 along a and 440 along c, against a measured 90 and 167 at room temperature, and 115 and 251 at 4 K (Samara and Peercy). So it probably turns polar too readily with strain or dopants. In PBEsol even the stress-free crystal distorts, by its vibration at (½, ½, ¼), which the real one doesn't.", "A ferroelectric cell's permittivity is that of one frozen domain. So a dopant or strain that makes it more polar can lower it here, and yet raise it at room temperature, by bringing the Curie point nearer. No such permittivity has a check against measurements.", "A finer k-mesh moved a soft mode's force constant by up to 0.1 eV/Å² in rutile, anatase and SrTiO₃, which is about 3% of a permittivity of 100, and 30% of one of 1,000. Equivalent axes can differ by as much. Four cases were repeated whole on finer meshes, which moved their gaps by under 1%.", "In the first 63 repeats in Quantum ESPRESSO, with other potentials, PBEsol's 1/ε differed by a median 3%. Soft crystals differed more: KTaO₃'s permittivity was about 330 here and 2,500 there, and BaO's 109 and 75.", "A doped cell is one arrangement, and not an average over them. So the arrangement, and the cell's shape, can decide the sign of a change, and of a trend with the share.", "The learned potential slightly favours polar forms. Of the first 135 cells that were searched again from another seed, two ended lower, by 1 and 4 meV per formula unit. "], "doubts": ["Some of these results are doubtful; see the notes after them."], "mean_static_permittivity": {"r²SCAN+rVV10": 468, "LDA": 251}, "principal_static_permittivities": {"r²SCAN+rVV10": [239, 540, 620], "LDA": [172, 218, 362]}, "its_share_of_the_ions'_permittivity": {"r²SCAN+rVV10": [0.58, 0.58, 0.54], "LDA": [0.29, 0.29, 0.38]}, "gap_eV": {"r²SCAN+rVV10": 2.29, "LDA": 1.92, "HSE06": 3.47, "dielectric-dependent hybrid": 3.15}, "dielectric-dependent_hybrid's_share_of_exact_exchange": 0.136, "space_group": {"r²SCAN+rVV10": "Cm, whose arrangement is itself polar", "PBEsol": "Cm, whose arrangement is itself polar", "LDA": "Cm, whose arrangement is itself polar"}, "a_b_c_A": {"r²SCAN+rVV10": [4.601, 4.601, 2.967], "LDA": [4.566, 4.566, 2.935]}, "angles_deg": {"r²SCAN+rVV10": [90.0, 90.0, 89.7], "LDA": [90.0, 90.0, 89.8]}, "volume_per_formula_unit_A3": {"r²SCAN+rVV10": 31.39, "LDA": 30.6}, "polarisation_of_the_ions'_shifts_by_formal_charges_uC_per_cm2": {"r²SCAN+rVV10": 3.2, "LDA": 3.4}, "what_explains_them_in_r²SCAN+rVV10": {"by_element": {"Ti": {"mean_bond_A": 1.952, "shortest_bond_A": 1.8, "coordination": 5.9, "largest_shift_A": 0.2}, "Sc": {"mean_bond_A": 2.054, "shortest_bond_A": 2.028, "coordination": 6.0, "largest_shift_A": 0.08}, "O": {"largest_shift_A": 0.14}, "F": {"largest_shift_A": 0.08}}, "framework's_bonds": {"ideal": 96, "lost": 0, "new": 0}, "valence_edge": {"over_the_mean_potential_at_the_oxygen_cores_eV": 122.72, "elements'_shares": {"O": 0.97}}, "conduction_edge": {"over_the_mean_potential_at_the_oxygen_cores_eV": 125.01, "elements'_shares": {"Ti": 0.96}}}, "changes": {"from": "rutile TiO₂, stress-free", "1000 over the mean static permittivity": {"r²SCAN+rVV10": -1.0, "LDA": -0.1, "methods_agree_on_the_sign": "too close to tell"}, "the gap, in eV": {"r²SCAN+rVV10": 0.08, "LDA": 0.08, "HSE06": 0.07, "dielectric-dependent hybrid": 0.15, "methods_agree_on_the_sign": "yes"}}, "r²SCAN+rVV10_structure": {"cell_A": [[4.612, 4.612, 5.936], [4.609, 4.609, -5.931], [-4.592, 4.589, -5.933]], "fractional_positions": {"Ti": "0.1248 0.3722 0.0000; 0.0075 0.0062 0.0000; 0.1250 0.8765 0.4977; 0.0002 0.5001 0.4983; 0.3766 0.6230 0.5026; 0.2499 0.2502 0.4992; 0.6274 0.3742 0.5023; 0.5019 0.9984 0.5017; 0.8741 0.1255 0.4974; 0.2357 0.7381 0.0000; 0.6470 0.8755 0.0000; 0.4957 0.5037 0.0000; 0.8675 0.6136 0.0000; 0.7465 0.2467 0.0000; 0.7508 0.7494 0.5008", "Sc": "0.3801 0.1327 0.0000", "O": "0.0946 0.0996 0.4965; 0.2163 0.2824 0.6842; 0.4715 0.0266 0.6978; 0.0248 0.4746 0.3003; 0.0944 0.5985 0.0000; 0.2773 0.2216 0.3051; 0.1441 0.1580 0.0000; 0.3402 0.3631 0.0000; 0.6111 0.0912 0.0000; 0.0314 0.9743 0.8058; 0.2770 0.7267 0.8050; 0.1509 0.6537 0.4982; 0.3485 0.8460 0.5027; 0.5247 0.4706 0.8057; 0.2256 0.7802 0.1942; 0.4012 0.4035 0.4982; 0.5981 0.5962 0.5035; 0.7782 0.2232 0.8039; 0.4720 0.5317 0.1950; 0.6527 0.1519 0.5018; 0.8458 0.3487 0.4973; 0.7190 0.2763 0.1943; 0.9743 0.0271 0.1961; 0.7244 0.7750 0.6997; 0.9721 0.5268 0.6949; 0.5322 0.9666 0.3158; 0.7737 0.7245 0.3022; 0.6527 0.6529 0.0000; 0.8518 0.8461 0.0000; 0.9004 0.4011 0.0000; 0.9030 0.9017 0.5018", "F": "0.4055 0.8940 0.0000"}}, "notes_on_the_results": {"doubts": ["In r²SCAN+rVV10 and PBEsol a vibration that carries a dipole is so soft that the static permittivity along c (the most polarisable axis in PBEsol) is uncertain by more than 20%.", "The functionals differ more than twofold on the polarisation of its ions' shifts, so their static permittivities are for different states.", "In PBEsol a field of 1 MV/cm seems to switch the cell to another polarisation or form, which may even lie slightly lower, so the permittivity between the fields includes that jump, and may not be reversible.", "In r²SCAN+rVV10, PBEsol and the LDA the cell is polar, so its permittivity may be a frozen ferroelectric's, and far from that at room temperature."]}, "run_times": ["a search with the learned potential PET-MAD, 3 runs (48 atoms): 174 to 329 s each on 16 vCPUs (AMD EPYC).", "a search with the learned potential PET-MAD, 3 runs (48 atoms): 156 to 405 s each on 32 vCPUs (AMD EPYC, Intel Xeon).", "PBEsol relaxation in VASP, 19 runs (48 atoms): 166 to 1,379 s each on 32 vCPUs (AMD EPYC, Intel Xeon).", "PBEsol forces on displaced atoms in VASP, 18 runs (48 atoms): 1,525 to 3,071 s each on 32 vCPUs (AMD EPYC).", "r²SCAN+rVV10 relaxation in VASP, 5 runs (48 atoms): 445 to 1,541 s each on 32 vCPUs (Intel Xeon).", "PBEsol permittivity and Born charges by perturbation theory in VASP, 3 runs (48 atoms): 2,494 to 4,284 s each on 32 vCPUs (AMD EPYC, Intel Xeon).", "r²SCAN+rVV10 forces on displaced atoms in VASP, 12 runs (48 atoms): 744 to 2,099 s each on 32 vCPUs (AMD EPYC, Intel Xeon).", "r²SCAN+rVV10 relaxation under constant forces in VASP, 7 runs (48 atoms): 1,534 to 2,923 s each on 32 vCPUs (AMD EPYC, Intel Xeon).", "r²SCAN+rVV10 levels on a fine mesh in VASP (48 atoms): 1,885 s on 32 vCPUs (AMD EPYC).", "PBEsol relaxation under constant forces in VASP, 4 runs (48 atoms): 405 to 1,270 s each on 32 vCPUs (AMD EPYC, Intel Xeon).", "PBEsol levels on a fine mesh in VASP, 4 runs (48 atoms): 793 to 1,051 s each on 32 vCPUs (AMD EPYC).", "LDA relaxation in VASP, 4 runs (48 atoms): 187 to 1,260 s each on 32 vCPUs (AMD EPYC, Intel Xeon).", "LDA forces on displaced atoms in VASP, 5 runs (48 atoms): 354 to 2,298 s each on 32 vCPUs (AMD EPYC).", "LDA permittivity and Born charges by perturbation theory in VASP (48 atoms): 3,515 s on 32 vCPUs (AMD EPYC).", "LDA relaxation under constant forces in VASP, 2 runs (48 atoms): 705 to 1,055 s each on 32 vCPUs (AMD EPYC, Intel Xeon).", "LDA levels on a fine mesh in VASP (48 atoms): 867 s on 32 vCPUs (AMD EPYC).", "HSE06 single point in VASP, 3 runs (48 atoms): 1,233 to 1,864 s each on 32 vCPUs (AMD EPYC, Intel Xeon).", "dielectric-dependent hybrid single point in VASP (48 atoms): 1,411 s on 32 vCPUs (Intel Xeon)."]}